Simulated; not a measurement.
{"formula": "TlSn2Br5", "space_group": "I4/mcm", "property": "surface energy and band edges", "of": {"face": "(1 0 1)", "termination": "half a plane of Br, with Br at 0.15 Å and Sn at 1.25 Å beneath it as cut"}, "method": {"name": "r²SCAN+rVV10 on a slab, with HSE06 for the band edges that are marked so", "program": "dft", "known_error": "In our tests on ten faces, ionisation energies were on average 0.4 eV off in HSE06 and 0.8 in r²SCAN, and up to 1.1 and 1.7 too low (MgO), and seven faces' affinities 0.3 and 0.4 eV off on average, and up to 0.9 and 1.2; the surface energy is untested."}, "notes": ["The cut leaves half of one plane on each side, and a face that ends in a whole plane can have very different values.", "The cut breaks 7.3 Tl–Br (3.49 to 3.56 Å) and 2.9 Sn–Br (3.06 Å) bonds per nm², besides 5.9 Sn–Br (3.42 Å) contacts, for the two new faces together.", "The slab is bare and stoichiometric. A learned potential (PET-OMat) chose its cut and starting positions, from which r²SCAN+rVV10 relaxed it, with its middle held. A reconstruction may have been missed.", "The remaining notes are on the crystal's structure and ground state.", "Without spin–orbit coupling, the gap in r²SCAN+rVV10 of a halide of Tl or Pb is typically about 10% too narrow."], "structure": {"cell": {"a": 8.291, "c": 14.249}, "sites": [["Tl", "4a", 0, 0, 0.25], ["Sn", "8h", 0.1749, 0.6749, 0], ["Br", "4c", 0, 0, 0], ["Br", "16l", 0.1604, 0.6604, 0.3606]], "relaxed_in": "r²SCAN+rVV10", "starting_structure": "a calculated one from the Materials Project", "slab": {"atoms": 96, "thickness_A": 21.5, "surface_cell": {"a": 9.23, "b": 14.92, "gamma": 96.8}}}, "values": {"surface_energy_J_per_m2": 0.23, "ionisation_energy_eV": 6.46, "electron_affinity_eV": 3.95, "ionisation_energy_hse06_eV": 6.74, "electron_affinity_hse06_eV": 3.76, "gap_at_face_eV": 2.51, "tensile_surface_stress_averaged_over_directions_N_per_m": 0.1, "outer_atoms_move_out_from_slab_middle_A": {"Br": 0.08}}, "ground_state": {"method": "r²SCAN+rVV10", "program": "dft", "energy_above_hull_meV_per_atom": 0, "magnetic_order": "none"}, "notes_on_the_results": {"notes": ["The values leave out spin–orbit coupling, which takes the crystal's gap from 2.51 to 2.45 eV, and can move both band edges."]}, "run_times": {"this_property": ["The learned potential PET-OMat, first guess at the structure, which DFT may not use (16 atoms): 7 s on 4 vCPUs (Intel Xeon).", "The learned potential PET-OMat, screening and relaxations of candidate slabs, 3 runs (at most 128 atoms): from 92 s (1 face) to 8.1 min (13 faces) on 16 vCPUs, summing to 12 min.", "r²SCAN+rVV10 relaxation in a fixed cell, 7 runs (cell with vacuum): from 11 s (32 atoms, 4 k-points, 6 steps) to 1.7 min (96 atoms, 2 k-points, 6 steps) on 16 vCPUs, summing to 6.2 min.", "r²SCAN+rVV10 single point, 11 runs: from 9 s (32 atoms, 9 k-points, cell with vacuum) to 1.9 min (96 atoms, 6 k-points, cell with vacuum) on 16 vCPUs, summing to 6.2 min.", "r²SCAN+rVV10 single point, 4 runs: from 18 s (16 atoms, 36 k-points) to 54 s (32 atoms, 4 k-points, cell with vacuum) on 4 vCPUs (Intel Xeon), summing to 2.3 min.", "r²SCAN+rVV10 single point with band energies, 4 runs (cell with vacuum): from 28 s (48 atoms, 9 k-points, bands at 11 k-points) to 3.7 min (96 atoms, 6 k-points, bands at 14 k-points) on 16 vCPUs, summing to 6.5 min.", "r²SCAN+rVV10 single point with band energies, 2 runs (16 atoms, bands at 1 k-point): 11 s (3×3×3 k-mesh) and 11 s (16 k-points) on 4 vCPUs (Intel Xeon).", "HSE06 single point with band energies (16 atoms, 3×3×3 k-mesh, bands at 2 k-points): 14 s on 16 vCPUs (AMD EPYC).", "HSE06 single point, 4 runs (cell with vacuum): from 51 s (32 atoms, 4 k-points) to 2.6 min (64 atoms, 2 k-points) on 16 vCPUs (Intel Xeon), summing to 6.7 min.", "r²SCAN+rVV10 relaxation in a fixed cell (64 atoms, 4 k-points, cell with vacuum, 7 steps): 5 s on one H100 GPU.", "Together these used 10 vCPU-hours and 5 s of an H100.", "These runs were for 4 cuts of its faces together."]}}